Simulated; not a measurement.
{"material": "P6₃/mmc Ru(0001) on P4/mmm CoPt(101)", "family": "joints between two conductors", "design": {"substrate": "CoPt", "film": "Ru", "fit": 1}, "method": "One abrupt interface between two stoichiometric slabs in vacuum, at 0 K, with the film strained to the substrate. Indices are on the axes of each space group's standard setting. Each crystal was relaxed beforehand in r²SCAN+rVV10 in VASP. The learned potential PET-MAD ranked its faces and endings, and with D3 chose the arrangement, and but for magnetic metals and some other magnets set the film's thinning and inner displacements and each slab's far face, which DFT holds as they are. r²SCAN+rVV10 in our DFT code (PAW, 480 eV, dipole correction) relaxed up to 6 Å on each side of the interface, and the same atoms of each slab alone, for up to three pairs of endings. The values are those of the pair with the highest work of separation less the cost of its two cuts, which is the potential's less what the bare slabs gain in DFT.", "check_against_measurements": {"summary": "The works were compared with published values for 30 pairs. The 6 pairs of solid elements, whose values rest on estimated surface energies, were 0.27 J/m² off (root mean square), but the 24 of a metal on a carbide, nitride or boride, mostly measured as liquid drops and then raised by 28% (the median by which the solid metals' calculated surface energies exceed their liquids' measured surface tensions), were 1.3 J/m² too high on average, and their differences hardly beat predicting none (1.15 against 1.26 J/m²). The work functions of 41 faces, nearly all of elements, were 0.31 eV off, and 0.11 eV too low on average. Works between other compounds, and the distance, are unchecked. About a fifth of the library was added after this comparison: most of its magnets, ordered alloys and semimetals, every crystal of over 24 atoms, and those with Pr, Nd or a noble gas.", "properties": {"work of separation": {"bar": "missed, with an error in a change of 1.18 J/m², against a bar of 0.45 and 1.44 for predicting no change", "least_change_taken_as_resolved": "1.45 J/m²"}, "contact potential": {"bar": "missed, with an error in a change of 0.41 eV, against a bar of 0.30 and 0.82 for predicting no change", "least_change_taken_as_resolved": "0.45 eV"}}}, "warnings": ["Nothing tests how far the two crystals would react in time, or whether this interface could be grown. Other faces, endings or oxygen contents can give very different values."], "substrate": {"formula": "CoPt", "space_group": "P4/mmm", "lattice_lengths_A": [2.672, 2.672, 3.711], "face": "(101)", "cells_in_the_ending": 1, "outer_planes_before_relaxing": "CoPt, CoPt at 2.2 Å", "on_the_relaxed_bare_face": "each element's outermost atom lies at a depth of 0.0 Å for Pt and 0.1 Å for Co", "bare_work_function_eV": 5.13}, "film": {"formula": "Ru", "space_group": "P6_3/mmc", "lattice_lengths_A": [2.699, 2.699, 4.267], "face": "(0001)", "cells_in_the_ending": 1, "outer_planes_before_relaxing": "Ru, Ru at 2.1 Å", "note": "The lattice lengths are the unstrained crystal's, and the bare levels the strained film's.", "bare_work_function_eV": 5.2}, "fit": "2 cells of Ru(0001) on 1 of CoPt(101), with [11-20] along [010], in 12.2 Å² and 24 atoms; the film is strained by −1.0% and −2.2% in the plane and +0.9% along its normal", "values": {"work_of_separation_J_per_m2": 4.96, "shortest_distance_across_A": 2.64, "contact_potential_eV": 0.07}, "standard_errors": {}, "definitions": {"work_of_separation_J_per_m2": "The energy to part the interface into two relaxed slabs, with the film still strained.", "shortest_distance_across_A": "The shortest distance between an atom of the substrate and one of the film.", "contact_potential_eV": "The film's work function less the substrate's, on the bare faces that join."}, "search": ["the learned potential PET-MAD, with D3's dispersion, relaxed 32 placings, and has a work of separation of 5.51 J/m² for this one", "CoPt ends, before relaxing and in one cell of its face, in CoPt, CoPt at 2.2 Å", "Ru ends, before relaxing and in one cell of its face, in Ru, Ru at 2.1 Å", "CoPt's (101) is (111) on the fcc-like axes that are often used for it", "the potential has no spin, and was given Ni in place of Co", "in the search, ferromagnetic CoPt kept its bulk's structure throughout"], "other_endings": [], "bonding": "shortest distance across 2.64 Å (Ru–Co, the film's atom first); contacts within 1.17 times their covalent radii and 0.7 Å of both atoms' shortest: Ru–Co 24.6 per nm² at 2.64–2.65 Å, Ru–Pt 24.6 per nm² at 2.68–2.70 Å", "structure": {"cell_A": [[2.672, 0.0, 0.0], [0.0, 4.573, 0.0], [0.0, 0.0, 38.4]], "symbols": "Co Pt Co Pt Co Pt Co Pt Co Pt Co Pt Ru Ru Ru Ru Ru Ru Ru Ru Ru Ru Ru Ru", "substrate_atoms": 12, "positions_from_the_learned_potential_A": [[0.0, 1.34, 7.38], [1.34, 3.63, 7.38], [0.0, 2.9, 9.55], [1.34, 0.62, 9.55], [0.0, 4.46, 11.72], [1.34, 2.18, 11.72], [0.0, 1.45, 13.89], [1.34, 3.74, 13.89], [0.0, 3.01, 16.06], [1.34, 0.73, 16.06], [0.0, 0.0, 18.22], [1.34, 2.29, 18.22], [1.34, 2.29, 31.02], [0.0, 1.53, 28.95], [1.34, 2.29, 26.78], [0.0, 1.54, 24.65], [1.34, 2.3, 22.49], [0.0, 1.52, 20.4], [0.01, 0.0, 31.02], [1.34, 3.82, 28.95], [0.0, 0.0, 26.78], [1.34, 3.82, 24.65], [0.0, 0.0, 22.5], [1.34, 3.84, 20.38]], "relaxed_positions_A": [[0.0, 1.34, 7.38], [1.34, 3.63, 7.38], [0.0, 2.9, 9.55], [1.34, 0.62, 9.55], [0.0, 4.46, 11.72], [1.34, 2.18, 11.72], [-0.0, 1.44, 13.89], [1.34, 3.73, 13.88], [-0.0, 3.0, 16.03], [1.34, 0.71, 16.05], [0.0, 0.0, 18.24], [1.34, 2.32, 18.2], [1.34, 2.3, 31.05], [0.0, 1.54, 28.98], [1.34, 2.3, 26.82], [0.0, 1.53, 24.64], [1.34, 2.29, 22.5], [-0.0, 1.52, 20.41], [0.0, 0.01, 31.05], [1.34, 3.83, 28.98], [0.0, 0.01, 26.82], [1.34, 3.81, 24.65], [0.0, 0.01, 22.5], [1.34, 3.84, 20.4]], "largest_force_eV_per_A": 0.029}, "run_times": ["structure search with the learned potential PET-MAD and D3 (24 atoms): 61 s on 16 vCPUs (AMD EPYC).", "r²SCAN+rVV10 relaxation of a slab in our DFT code, 3 runs (12 to 24 atoms): 31 to 145 s each on 16 vCPUs (AMD EPYC).", "r²SCAN+rVV10 single point of a slab in our DFT code, 3 runs (12 to 24 atoms): 12 to 324 s each on 16 vCPUs (AMD EPYC)."]}